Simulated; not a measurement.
{"formula": "CoRu4Ir4", "space_group": "I4/mmm", "property": "magnetic moments under pressure", "method": {"name": "r²SCAN, from cells of slightly less and more volume with the shape and atoms relaxed, at 0 K", "program": "dft", "known_error": "In our tests of r²SCAN on three strongly magnetic metals, the net moment's fall with pressure was within 12% of the measured one in two of them, but three times too small in YFe₂, and in 29 crystals whose d ln m/d ln V was 1 or more, another meta-GGA found no magnetic order in half, and typically differed by a factor of two in the rest."}, "notes": ["The values leave out spin–orbit coupling.", "The remaining notes are on the crystal's structure and ground state.", "r²SCAN puts the magnetic metals Cr, Fe and Co too low in energy beside many of their compounds, so one that has been made can seem unstable, most of all where that element is among its competing phases.", "r²SCAN can give a metal moments that are too large, or that the real one lacks, and can choose the wrong order."], "values": {"log_moment_slope_with_log_volume": 2.88, "hydrostatic_bulk_modulus_GPa": 326}, "structure": {"cell": {"a": 8.039, "c": 3.779}, "sites": [["Co", "2a", 0, 0, 0], ["Ru", "8i", 0.3373, 0, 0], ["Ir", "8h", 0.3331, 0.3331, 0]], "relaxed_in": "r²SCAN", "starting_structure": "a calculated one from the Alexandria database"}, "ground_state": {"method": "r²SCAN", "program": "dft", "energy_above_hull_meV_per_atom": 72, "magnetic_order": "ferromagnetic"}, "notes_on_the_results": {"notes": ["With 2% less and more volume (steps of 0.02 in ln V), and the shape and atoms relaxed, in the same magnetic order, the pressure changes by +6.84 and −6.19 GPa, which is a bulk modulus of 326 GPa. Each 1% of volume changes a by 0.33% and c by 0.34%.", "The integral of the spin density's size, which is 0.25 μB per atom, changes by −6.04% when squeezed and by +5.46% when stretched, so d ln m/d ln V is 2.88. The net moment changes by −0.067 and +0.054 μB per formula unit."]}, "run_times": {"this_property": ["r²SCAN relaxation in a fixed cell, 5 runs (9 atoms, 648 k-points, spin-polarised): from 19 s (3 steps) to 51 s (4 steps) on 16 vCPUs, summing to 3.0 min."]}}